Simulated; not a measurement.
{"formula": "BaY2MgO5", "space_group": "Immm", "property": "electric field gradients and quadrupole couplings", "method": {"name": "r²SCAN", "program": "dft", "known_error": "In our tests on 74 crystals, 83 quadrupole couplings of various elements lay typically 10% from the measured ones, and within 25% four times in five, though small ones can be far off."}, "notes": ["The gradients are for atoms at rest. Vzz is the tensor's principal value of largest size. A coupling is the size of eQVzz/h, for the isotope's tabulated quadrupole moment Q (Stone, IAEA, INDC(NDS)-0833, 2021). A site's number counts its element's sites in the structure's order.", "The remaining notes are on the crystal's structure and ground state.", "The gap in r²SCAN is typically 20 to 30% too narrow, by our tests."], "values": {"sites": {"Ba": {"Vzz_1e21_V_per_m2": -11.1, "asymmetry": 0.71, "isotope": "137Ba", "quadrupole_coupling_size_MHz": 63.3, "highest_NQR_line_MHz": 34.2}, "Y": {"Vzz_1e21_V_per_m2": -6.89, "asymmetry": 0.79}, "Mg": {"Vzz_1e21_V_per_m2": -4.59, "asymmetry": 0.24, "Vzz_axis": "along a (towards a neighbouring O)", "isotope": "25Mg", "quadrupole_coupling_size_MHz": 22.1, "highest_NQR_line_MHz": 6.55}, "O1": {"Vzz_1e21_V_per_m2": -1.67, "asymmetry": 0.1, "isotope": "17O", "quadrupole_coupling_size_MHz": 1.03, "highest_NQR_line_MHz": 0.309}, "O2": {"Vzz_1e21_V_per_m2": -1.85, "asymmetry": 0.42, "isotope": "17O", "quadrupole_coupling_size_MHz": 1.14, "highest_NQR_line_MHz": 0.332}}}, "structure": {"cell": {"a": 3.769, "b": 5.78, "c": 11.361}, "sites": [["Ba", "2a", 0, 0, 0], ["Y", "4j", 0.5, 0, 0.2953], ["Mg", "2c", 0.5, 0.5, 0], ["O", "2d", 0.5, 0, 0.5], ["O", "8l", 0, 0.2398, 0.3514]], "relaxed_in": "r²SCAN", "starting_structure": "a calculated one, made by putting other elements into a structure from the Materials Project or the Crystallography Open Database and relaxing it with the learned potential PET-OMat"}, "ground_state": {"method": "r²SCAN", "program": "dft", "energy_above_hull_meV_per_atom": 21, "magnetic_order": "none"}, "run_times": {"this_property": ["r²SCAN single point with electric field gradients (9 atoms, 320 k-points): 9 s on 4 vCPUs (AMD EPYC)."]}}